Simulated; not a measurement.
{"subject": "InGaZnO₄ with As on 11.1% of the In sites (1.4×10²¹ cm⁻³)", "series": ["Dopants on 11.1% of the In sites of InGaZnO₄ (1.4×10²¹ cm⁻³)", "As on In in InGaZnO₄"], "host": {"name": "InGaZnO₄", "space_group": "R3m", "conventional_vectors_ang": {"a": [-1.655, 2.867, 0.0], "b": [3.311, 0.0, 0.0], "c": [0.0, 0.0, -25.765]}, "about": "Its lattice was relaxed beforehand in our DFT code, with r²SCAN. It's a crystal with its Ga and Zn in separate layers. Real IGZO has those mixed, and in transistors is mostly amorphous.", "conduction_edge_at": "Γ", "valence_edge_at": "0.33 of the way from Γ to Z"}, "cell": {"about": "One neutral dopant in a periodic cell with the undoped lattice, so the dopants form an ordered array, all of them substitutional, with no pairs, clusters or compensating defects. It doesn't show whether so much can be dissolved, or how much of it would be active in a real sample. In particular, one neutral dopant can't form a negative DX centre by taking another's electron.", "formula": "Zn9In8Ga9O36As", "nearest_dopants_apart_ang": 9.9, "vectors_ang": [[-4.966, 8.601, 0.0], [9.932, 0.0, 0.0], [4.966, -0.956, -8.588]]}, "structure": {"method": "r²SCAN in VASP 6.6.1 (our patched build), on a k-mesh of 3×3×3, through Γ, with our own optimiser. PBEsol first relaxed 6 starts with no symmetry in a cell of 63 atoms: the dopant on its site, with its neighbours moved out or in, with a bond broken in either of two ways, and shaken. r²SCAN then relaxed the lowest few there, each with the symmetry that it nearly had, and the best once more with no symmetry and a bond stretched. That search was repeated in a cell of 28 atoms, where free electrons cost more, and its best form, if new, was tried too. A form with less symmetry is taken only if it's lower by about 0.03 eV. In r²SCAN, a dopant whose valence differs from the replaced atom's began with a moment, and unless one is given lost it, or was lower without it. A hybrid's own relaxation, which wasn't run, might trap a carrier that this leaves free. This form came from a further start in r²SCAN, with one or two bonds broken and no moment.", "known_error": "The search can miss a lower form for a dopant with two or more spare electrons. ", "site": "In site, beside 6 O", "point_group": "m", "dopant's_move_ang": 0.22, "bonds_ang": ["O 1.930", "O 1.960", "O 1.960", "O 2.430", "O 2.430", "O 2.515"], "the_replaced_atom's_bonds_ang": ["O 2.185", "O 2.185", "O 2.185", "O 2.191", "O 2.191", "O 2.191"], "atoms_near_the_dopant_ang": ["As 0.000 0.000 0.000", "O 0.000 1.607 -1.069", "O 1.518 0.778 0.966", "O -1.518 0.778 0.966", "O 1.767 -1.177 -1.181", "O -1.767 -1.177 -1.181", "O 0.000 -2.281 1.059", "O 0.000 -0.226 -3.133", "In -1.675 2.719 -0.089", "In 1.675 2.719 -0.089", "In 3.310 -0.208 -0.088", "In -3.311 -0.208 -0.088", "In 1.631 -3.026 -0.070", "In -1.631 -3.026 -0.070", "Zn 1.637 0.756 2.987", "Zn -1.637 0.756 2.987", "O 0.000 -0.229 3.511", "Ga 0.000 1.665 -3.128", "Zn 0.000 -2.150 2.972", "Ga 1.672 -1.167 -3.090", "Ga -1.672 -1.167 -3.090", "O 0.000 3.630 0.966", "O 3.300 1.704 -1.129", "O -3.300 1.704 -1.129", "O 3.313 -2.094 1.003", "O -3.313 -2.094 1.003", "O 0.000 -4.030 -1.162"], "other_forms": [{"energy_over_it_eV": 0.04, "site": "In site, beside 6 O", "point_group": "m", "dopant's_move_ang": 0.07, "bonds_ang": ["O 1.989", "O 2.035", "O 2.035", "O 2.316", "O 2.316", "O 2.373"]}, {"energy_over_it_eV": 0.04, "site": "In site, beside 6 O", "point_group": "m", "dopant's_move_ang": 0.07, "bonds_ang": ["O 1.968", "O 2.070", "O 2.070", "O 2.275", "O 2.275", "O 2.402"]}], "notes": ["This cell's shape keeps only a mirror of the crystal's symmetry.", "Another site or form lies close, and the other methods might prefer it."]}, "lattice_strain": {"method": "r²SCAN in VASP 6.6.1 (our patched build): the doped cell's stress, less the undoped cell's and corrected for the plane waves' cutoff and the forces left on its atoms, over the host's stiffness. This is the strain that would free the cell, to first order, averaged over the dopant's orientations. It includes the free carriers' own effect. The bands below are at the undoped lattice, and the gap's further change is the undoped host's under this strain, in r²SCAN.", "known_error": "Against measured lattices, for 17 dopants in Si, Ge, diamond, GaAs, GaSb and two oxides, the median error in the strain over the dopants' density was 0.25 Å³, or 9%, with every sign right, which passed our check. In those oxides, Nb's in SrTiO₃ was 1% too large, and Sn's in In₂O₃ 37% too small. It has no layered host.", "mean_linear_strain_percent": 0.062, "by_axis_percent": {"across c": 0.056, "along c": 0.073}, "linear_strain_over_the_dopants'_density_ang3": 0.45, "gap's_further_change_eV": -0.007}, "bands": {"method": "Each method is a self-consistent run in VASP 6.6.1 (our patched build) on the structure above, with a Gaussian smearing of 0.08 eV and no spin–orbit coupling. Our own script unfolds its orbitals by projecting them on the host's Bloch states. A doped cell's band edge is where most of the weight of the host's edge state has gone, so the dopant's own states may lie in the gap beyond it. Where the dopant splits degenerate states, an edge or valley is the mean of those that fold onto one k-point of the cell. Changes are from the same cell with no dopant, and an edge's own shift is against the mean potential at the cores of the host's atoms beyond the dopant's neighbours. A share on an atom is that of the weight within all the atoms' spheres. Carriers count as free where over half of their orbital (or 35%, if that gives a whole number of them) lies on the host's few states nearest the edge, or nearly all on its nearest dozen, and the edge itself holds some. Two filled orbitals that share one such state evenly count as one. The plane waves reach 430 eV, with the PAW files As_GW, Ga_d_GW, In_d_GW, O_GW and Zn_GW. Levels are from the doped cell's valence edge, and their ranges are over the k-points that were run. The dopant's own are the states with over a quarter of their weight on it, within the energies that were looked at. For these levels, an edge that isn't well defined is taken as the undoped cell's, aligned by the potential at the cores, or, in a cell with no free carriers or partly filled band, as its lowest empty level, if that is higher.", "known_error": "Which of a dopant's carriers are bound, and its own levels, weren't checked against measurements, and one dopant in a cell can't be a mixture of charge states. Mo on 6.25% of In₂O₃'s In sites has no free electrons here in HSE06, though measured Mo-doped films have 2 to 5×10²⁰ cm⁻³. In our tests on F in ZnO and Al in Si, a cutoff of 620 eV with finer grids moved the meta-GGAs' change of gap, Fermi level and mass by at most 1%. For Al in 54 atoms of Si, a finer k-mesh moved HSE06's by 3%, 1% and under 1%. The array's shape matters. For 147 dopants in two shapes of cell, scaled to one concentration, r²SCAN's change of gap differed by a median of 0.012 eV (28% of it), and for one in ten by over 0.04 eV, or more than its own size. ", "HSE06, a screened hybrid": {"k_mesh": "2×2×2, shifted off Γ", "spin": "It was run without spin.", "outcome": "It gives no free carriers.", "undoped_gap_eV": 2.995, "conduction_edge": {"note": "It isn't well defined, since the dopant spreads its weight over levels that lie well apart.", "split_between": [{"shift_eV": -1.957, "weight_percent": 20}, {"shift_eV": 0.376, "weight_percent": 78}]}, "valence_edge": {"shift_eV": 0.009, "weight_kept_percent": 96, "on_the_dopant_percent": 0.0}, "gap_between_the_cell's_filled_and_empty_bands_at_the_k_points_run_eV": 2.084, "conduction_band_at_the_level_that_one_electron_for_each_dopant_would_reach": {"slope_over_the_undoped_band's": 0.93, "with_only_the_seven_nearest_put_down_to_the_array": 0.92, "with_the_array's_own_slowing": 0.86, "weight_kept_percent": 88, "on_the_dopant_percent": 2.0, "mostly_in_its_shell": "p", "on_the_replaced_atom_when_undoped_percent": 2.9}, "impurity_bands_in_the_gap": [{"mean_eV": 1.24, "range_eV": [1.03, 1.28], "filled_percent": 100, "on_the_dopant_percent": 26, "on_its_neighbours_percent": 60, "can_hold_electrons": 2}], "dopant's_own_levels": [{"shell": "s", "lies": "in the gap", "mean_eV": 1.24, "range_eV": [1.2, 1.28], "filled_percent": 100, "on_the_dopant_percent": 26}], "energies_looked_at_eV": [-1.1, 6.9]}, "r²SCAN, a meta-GGA": {"k_mesh": "5×5×5, through Γ", "spin": "It was run without spin.", "outcome": "It gives no free carriers.", "undoped_gap_eV": 1.749, "conduction_edge": {"note": "It isn't well defined, since the dopant spreads its weight over levels that lie well apart.", "split_between": [{"shift_eV": -1.189, "weight_percent": 30}, {"shift_eV": 0.437, "weight_percent": 67}]}, "valence_edge": {"shift_eV": 0.009, "weight_kept_percent": 98, "on_the_dopant_percent": 0.0}, "gap_between_the_cell's_filled_and_empty_bands_at_the_k_points_run_eV": 1.303, "conduction_band_at_the_level_that_one_electron_for_each_dopant_would_reach": {"slope_over_the_undoped_band's": 0.93, "with_only_the_seven_nearest_put_down_to_the_array": 0.92, "with_the_array's_own_slowing": 0.86, "weight_kept_percent": 87, "on_the_dopant_percent": 2.0, "mostly_in_its_shell": "p", "on_the_replaced_atom_when_undoped_percent": 3.0}, "impurity_bands_in_the_gap": [{"mean_eV": 0.82, "range_eV": [0.55, 0.87], "filled_percent": 100, "on_the_dopant_percent": 23, "on_its_neighbours_percent": 60, "can_hold_electrons": 2}], "energies_looked_at_eV": [-1.2, 5.7]}, "TASK, a meta-GGA made for band gaps": {"k_mesh": "5×5×5, through Γ", "spin": "It was run without spin.", "outcome": "It gives no free carriers.", "undoped_gap_eV": 2.672, "conduction_edge": {"note": "It isn't well defined, since the dopant spreads its weight over levels that lie well apart.", "split_between": [{"shift_eV": -1.94, "weight_percent": 17}, {"shift_eV": 0.325, "weight_percent": 80}]}, "valence_edge": {"shift_eV": 0.011, "weight_kept_percent": 98, "on_the_dopant_percent": 0.0}, "gap_between_the_cell's_filled_and_empty_bands_at_the_k_points_run_eV": 2.056, "conduction_band_at_the_level_that_one_electron_for_each_dopant_would_reach": {"slope_over_the_undoped_band's": 0.94, "with_only_the_seven_nearest_put_down_to_the_array": 0.93, "with_the_array's_own_slowing": 0.87, "weight_kept_percent": 89, "on_the_dopant_percent": 1.8, "mostly_in_its_shell": "p", "on_the_replaced_atom_when_undoped_percent": 2.8}, "impurity_bands_in_the_gap": [{"mean_eV": 0.89, "range_eV": [0.72, 0.93], "filled_percent": 100, "on_the_dopant_percent": 24, "on_its_neighbours_percent": 62, "can_hold_electrons": 2}], "dopant's_own_levels": [{"shell": "p", "lies": "in the conduction band", "mean_eV": 5.67, "range_eV": [5.42, 5.94], "filled_percent": 0, "on_the_dopant_percent": 36}], "energies_looked_at_eV": [-1.2, 6.5]}, "LAK, a meta-GGA made for gaps and bonding": {"k_mesh": "5×5×5, through Γ", "spin": "It was run without spin.", "outcome": "It gives no free carriers.", "undoped_gap_eV": 1.981, "conduction_edge": {"note": "It isn't well defined, since the dopant spreads its weight over levels that lie well apart.", "split_between": [{"shift_eV": -1.334, "weight_percent": 27}, {"shift_eV": 0.411, "weight_percent": 70}]}, "valence_edge": {"shift_eV": 0.009, "weight_kept_percent": 98, "on_the_dopant_percent": 0.0}, "gap_between_the_cell's_filled_and_empty_bands_at_the_k_points_run_eV": 1.45, "conduction_band_at_the_level_that_one_electron_for_each_dopant_would_reach": {"slope_over_the_undoped_band's": 0.93, "with_only_the_seven_nearest_put_down_to_the_array": 0.92, "with_the_array's_own_slowing": 0.86, "weight_kept_percent": 87, "on_the_dopant_percent": 2.1, "mostly_in_its_shell": "p", "on_the_replaced_atom_when_undoped_percent": 2.9}, "impurity_bands_in_the_gap": [{"mean_eV": 0.88, "range_eV": [0.64, 0.93], "filled_percent": 100, "on_the_dopant_percent": 24, "on_its_neighbours_percent": 60, "can_hold_electrons": 2}], "energies_looked_at_eV": [-1.2, 5.9]}, "agreement": "The methods agree on the number of free carriers."}, "run_times": ["PBEsol relaxation of a doped cell in VASP, 12 runs (28 to 63 atoms): 44 to 554 s each on 8 vCPUs (AMD EPYC, Intel Xeon).", "r²SCAN relaxation of a doped cell in VASP, 4 runs (63 atoms): 2,750 to 5,812 s each on 32 vCPUs (AMD EPYC, Intel Xeon).", "r²SCAN relaxation of a doped cell in VASP, 6 runs (28 atoms): 717 to 6,305 s each on 16 vCPUs (AMD EPYC, Intel Xeon).", "r²SCAN bands of the doped cell in VASP (63 atoms): 1,345 s on 32 vCPUs (Intel Xeon).", "r²SCAN stress of the doped cell in VASP (63 atoms): 3,184 s on 32 vCPUs (Intel Xeon).", "r²SCAN stress of the undoped cell in VASP (63 atoms): 3,792 s on 32 vCPUs (AMD EPYC).", "r²SCAN bands of the undoped cell in VASP (63 atoms): 2,263 s on 32 vCPUs (AMD EPYC).", "TASK bands of the doped cell in VASP (63 atoms): 3,997 s on 32 vCPUs (AMD EPYC).", "TASK bands of the undoped cell in VASP (63 atoms): 4,301 s on 32 vCPUs (AMD EPYC).", "LAK bands of the doped cell in VASP (63 atoms): 1,943 s on 32 vCPUs (AMD EPYC).", "LAK bands of the undoped cell in VASP (63 atoms): 1,437 s on 32 vCPUs (Intel Xeon).", "HSE06 bands of the doped cell in VASP (63 atoms): 5,520 s on 32 vCPUs (Intel Xeon).", "HSE06 bands of the undoped cell in VASP (63 atoms): 5,249 s on 32 vCPUs (AMD EPYC)."]}